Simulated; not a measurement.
{"material": "amorphous NbTaO₅ on InP", "family": "amorphous insulators on silicon, germanium and other cubic channels", "design": {"channel": "InP", "host": "Ta", "guest": "Nb", "share": 0.5, "nitrogen": 0}, "what": "one periodic stack of amorphous NbTaO₅ and InP(001), with two interfaces", "formula": "In48Nb19Ta19O107P40", "method": "A stack is periodic, with two abrupt interfaces on InP(001), and has no native oxide, interlayer, hydrogen or fixed charge. Both of the channel's faces end in In. The insulator has just enough extra anions to take the electrons of the faces' cut bonds. The insulator was melted and quenched between the faces by the learned potential PET-MAD, with every mass set to 25 u, under restraints that keep the channel whole, its back bonds free of anions, the anions apart and the film unpolarised. Then r²SCAN relaxed it for up to about eight steps at one k-point, with the channel's inner planes held, and lined up the two sides by the potentials at their atoms. The insulator's edges are medians over 6 cells of the glass alone, which PET-MAD quenched and r²SCAN relaxed. They are from PBE0 with 1/ε∞ of exact exchange, in one snapshot of PET-MAD's zero-point and 300 K vibrations. The channel's edges are HSE06's at r²SCAN's lattice, with the valence edge raised as spin–orbit coupling raises r²SCAN's. The code is our DFT code, but for the channel's lattice and spin–orbit shift and the glass's ε∞, which are VASP's.", "check_against_measurements": {"summary": "This method failed its check, against internal photoemission from one group on 12 channels and photoemission from seven groups on silicon. Between channels, a change in the insulator's conduction edge over the channel's valence edge was 0.68 eV off (root mean square), where 0.5 was allowed and predicting no change gives 0.70. A change of insulator was 0.69 eV off for electrons, against 0.64, and 0.87 for holes, against 0.92. Without silica, both were about twice as far off as predicting no change. Against internal photoemission, the conduction edges of insulators other than silica lay 0.5 eV too low on silicon, on average, and 0.5 eV too high on germanium. Barriers for holes were 0.7 eV too high on average, and Al₂O₃'s and HfO₂'s on silicon 0.9 to 2.3 eV too high. Nine of the alloy channels weren't compared, SiGe among them. The channel's gap, which the barrier for electrons subtracts, is unchecked, as are the density, the permittivity and the bonds.", "properties": {}}, "caveats": ["The potential feels no long-range field, and it sets where the ions near the interface end up, and so the interface's dipole. Melting eight pairs again in r²SCAN moved their mean barriers by up to 0.7 eV, and the standard errors leave that out.", "A stack has a gap if r²SCAN gives it over 0.3 eV at its one k-point. The others are averaged in, and the mean is unsound if they are the majority.", "By our own rule, a cell is partly crystallised if its cations' strongest Bragg peak is over half a perfect crystal's. Glassy ones have 0.15 to 0.4 of it, and some lie between.", "The hybrid's gaps of these glasses can miss those of real films by about 2 eV either way. Silica's is 9.9 eV against a measured 8.9 (Afanas'ev and Stesmans, 2000)."], "this_stack": {"electron_barrier_ev": 1.084, "hole_barrier_ev": 2.675, "r2scan_gap_at_one_k_point_ev": 1.784}, "mean_of_all_stacks": {"electron_barrier_ev": 1.304, "hole_barrier_ev": 2.455, "percent_with_a_gap": 100.0}, "partly_crystallised": false, "strongest_bragg_peak_of_the_cations": 0.329, "mean_atom_of_the_channel_faces": {"bonds_to_insulator_anions": 2.562, "bonds_to_insulator_cations": 0.25, "bonds_along_the_face": 0.125, "share_with_under_four_bonds": 0.0}, "largest_force_left_ev_angstrom": 0.081, "quench_ps": 13.8, "structure_from_learned_potential": {"lattice_angstrom": [[11.81, 0.0, 0.0], [0.0, 11.81, 0.0], [0.0, 0.0, 33.433]], "sites_fractional": [["In", 0.9985, 0.0141, 0.4476], ["In", 0.2277, 0.2145, 0.4451], ["In", 0.0025, 0.4928, 0.4417], ["In", 0.2372, 0.7554, 0.4424], ["In", 0.5057, 0.0148, 0.4367], ["In", 0.7472, 0.2645, 0.4539], ["In", 0.5225, 0.5186, 0.4266], ["In", 0.7555, 0.7317, 0.4399], ["P", 0.1304, 0.3662, 0.4005], ["P", 0.3716, 0.1276, 0.3952], ["P", 0.1168, 0.883, 0.3994], ["P", 0.3704, 0.636, 0.3966], ["P", 0.6356, 0.3665, 0.3943], ["P", 0.8682, 0.1353, 0.4034], ["P", 0.6372, 0.8757, 0.3993], ["P", 0.8871, 0.6218, 0.3945], ["In", 0.9978, 0.2486, 0.3553], ["In", 0.248, 0.9973, 0.3537], ["In", 0.0046, 0.7545, 0.353], ["In", 0.2492, 0.4986, 0.3546], ["In", 0.5002, 0.251, 0.3524], ["In", 0.7571, 0.0062, 0.3549], ["In", 0.5041, 0.7566, 0.3535], ["In", 0.754, 0.5011, 0.3523], ["P", 0.125, 0.125, 0.3091], ["P", 0.375, 0.375, 0.3091], ["P", 0.125, 0.625, 0.3091], ["P", 0.375, 0.875, 0.3091], ["P", 0.625, 0.125, 0.3091], ["P", 0.875, 0.375, 0.3091], ["P", 0.625, 0.625, 0.3091], ["P", 0.875, 0.875, 0.3091], ["In", 0.0, 0.0, 0.2649], ["In", 0.25, 0.25, 0.2649], ["In", 0.0, 0.5, 0.2649], ["In", 0.25, 0.75, 0.2649], ["In", 0.5, 0.0, 0.2649], ["In", 0.75, 0.25, 0.2649], ["In", 0.5, 0.5, 0.2649], ["In", 0.75, 0.75, 0.2649], ["P", 0.125, 0.375, 0.2208], ["P", 0.375, 0.125, 0.2208], ["P", 0.125, 0.875, 0.2208], ["P", 0.375, 0.625, 0.2208], ["P", 0.625, 0.375, 0.2208], ["P", 0.875, 0.125, 0.2208], ["P", 0.625, 0.875, 0.2208], ["P", 0.875, 0.625, 0.2208], ["In", 0.0, 0.25, 0.1766], ["In", 0.25, 0.0, 0.1766], ["In", 0.0, 0.75, 0.1766], ["In", 0.25, 0.5, 0.1766], ["In", 0.5, 0.25, 0.1766], ["In", 0.75, 0.0, 0.1766], ["In", 0.5, 0.75, 0.1766], ["In", 0.75, 0.5, 0.1766], ["P", 0.125, 0.125, 0.1325], ["P", 0.375, 0.375, 0.1325], ["P", 0.125, 0.625, 0.1325], ["P", 0.375, 0.875, 0.1325], ["P", 0.625, 0.125, 0.1325], ["P", 0.875, 0.375, 0.1325], ["P", 0.625, 0.625, 0.1325], ["P", 0.875, 0.875, 0.1325], ["In", 0.9973, 0.0041, 0.0878], ["In", 0.2457, 0.2506, 0.0867], ["In", 0.9999, 0.4957, 0.0872], ["In", 0.2458, 0.7575, 0.0871], ["In", 0.4991, 0.0008, 0.089], ["In", 0.7553, 0.2495, 0.0857], ["In", 0.4981, 0.5045, 0.0893], ["In", 0.7491, 0.7507, 0.087], ["P", 0.1103, 0.3633, 0.0406], ["P", 0.3706, 0.1181, 0.0453], ["P", 0.1199, 0.883, 0.0429], ["P", 0.3783, 0.6337, 0.0453], ["P", 0.6279, 0.3865, 0.0434], ["P", 0.8914, 0.1349, 0.0381], ["P", 0.6173, 0.8752, 0.0448], ["P", 0.8852, 0.6287, 0.0431], ["In", 0.0494, 0.2101, 0.981], ["In", 0.2364, 0.0097, 0.9938], ["In", 0.0064, 0.756, 0.9946], ["In", 0.2408, 0.5057, 0.0087], ["In", 0.4764, 0.2746, 0.0096], ["In", 0.7751, 0.9826, 0.0077], ["In", 0.4879, 0.7542, 0.9934], ["In", 0.7333, 0.5354, 0.0016], ["O", 0.3209, 0.8191, 0.8927], ["O", 0.8243, 0.6778, 0.496], ["O", 0.5529, 0.1986, 0.5469], ["O", 0.1583, 0.6471, 0.9794], ["O", 0.1584, 0.5678, 0.5806], ["O", 0.5439, 0.1711, 0.8276], ["O", 0.4899, 0.2457, 0.7478], ["O", 0.1966, 0.6239, 0.8974], ["O", 0.8877, 0.2517, 0.77], ["O", 0.9231, 0.8951, 0.4878], ["O", 0.6633, 0.6867, 0.9788], ["Ta", 0.7452, 0.5139, 0.502], ["Ta", 0.2502, 0.3902, 0.7896], ["O", 0.5389, 0.4045, 0.8507], ["O", 0.8092, 0.5067, 0.5556], ["Ta", 0.1384, 0.9883, 0.7082], ["O", 0.3682, 0.0238, 0.8388], ["Ta", 0.0256, 0.5773, 0.7452], ["O", 0.7592, 0.8393, 0.8849], ["O", 0.2768, 0.6465, 0.6594], ["O", 0.6954, 0.9519, 0.9537], ["O", 0.2734, 0.563, 0.8107], ["O", 0.029, 0.5196, 0.6866], ["O", 0.4285, 0.8263, 0.6862], ["O", 0.0253, 0.6929, 0.5348], ["Ta", 0.0364, 0.3361, 0.894], ["O", 0.1896, 0.4115, 0.8474], ["Nb", 0.3089, 0.0546, 0.5826], ["O", 0.8553, 0.6831, 0.928], ["O", 0.413, 0.2947, 0.66], ["O", 0.4823, 0.0774, 0.6976], ["O", 0.9028, 0.6763, 0.7129], ["Ta", 0.2416, 0.7379, 0.9409], ["Nb", 0.5165, 0.3035, 0.7997], ["O", 0.3162, 0.1986, 0.8885], ["O", 0.7702, 0.5013, 0.8462], ["O", 0.487, 0.9629, 0.7785], ["O", 0.5808, 0.1759, 0.6231], ["O", 0.6461, 0.6248, 0.8928], ["O", 0.8542, 0.8533, 0.8024], ["O", 0.8591, 0.8438, 0.9777], ["Nb", 0.0144, 0.8388, 0.7982], ["O", 0.9667, 0.0411, 0.8093], ["O", 0.0477, 0.1169, 0.7283], ["O", 0.2618, 0.779, 0.5073], ["O", 0.2578, 0.1004, 0.6978], ["O", 0.2715, 0.8957, 0.7386], ["O", 0.0726, 0.0361, 0.9566], ["O", 0.9535, 0.2662, 0.9331], ["O", 0.5065, 0.8354, 0.5601], ["Ta", 0.6942, 0.5413, 0.5951], ["O", 0.1205, 0.1092, 0.4721], ["Ta", 0.6397, 0.8391, 0.5879], ["Nb", 0.4964, 0.2851, 0.6081], ["O", 0.995, 0.8615, 0.858], ["O", 0.3612, 0.4259, 0.9052], ["O", 0.0551, 0.4516, 0.5055], ["Nb", 0.261, 0.6599, 0.6045], ["O", 0.123, 0.6259, 0.4623], ["O", 0.3907, 0.88, 0.4549], ["Nb", 0.4428, 0.5513, 0.5297], ["O", 0.3101, 0.8538, 0.9746], ["O", 0.0195, 0.7402, 0.6362], ["Ta", 0.0548, 0.9626, 0.9053], ["Ta", 0.0829, 0.8889, 0.6187], ["O", 0.1288, 0.4667, 0.7612], ["O", 0.3492, 0.252, 0.4889], ["O", 0.1726, 0.0143, 0.8754], ["Ta", 0.834, 0.9398, 0.8512], ["Nb", 0.4036, 0.8429, 0.5094], ["O", 0.1604, 0.0258, 0.5957], ["O", 0.4641, 0.4526, 0.4809], ["O", 0.0512, 0.9005, 0.7465], ["O", 0.9805, 0.8852, 0.5754], ["O", 0.4581, 0.3873, 0.5532], ["Nb", 0.0169, 0.1612, 0.7797], ["Ta", 0.9095, 0.7971, 0.5307], ["O", 0.0972, 0.2064, 0.8673], ["Ta", 0.4124, 0.6269, 0.7893], ["O", 0.2876, 0.538, 0.5159], ["O", 0.6618, 0.3725, 0.4977], ["Nb", 0.7276, 0.804, 0.9411], ["O", 0.5747, 0.612, 0.7982], ["O", 0.6249, 0.908, 0.6398], ["Ta", 0.6413, 0.0812, 0.5224], ["Nb", 0.3014, 0.9236, 0.7962], ["O", 0.3422, 0.2625, 0.8144], ["Nb", 0.4895, 0.2997, 0.503], ["O", 0.3498, 0.9902, 0.5347], ["O", 0.5472, 0.8121, 0.9353], ["O", 0.0143, 0.6831, 0.7888], ["O", 0.4625, 0.2238, 0.9509], ["Ta", 0.3231, 0.2855, 0.937], ["O", 0.2153, 0.807, 0.5937], ["Nb", 0.8223, 0.5481, 0.9045], ["O", 0.6072, 0.4188, 0.6126], ["O", 0.1776, 0.8446, 0.8137], ["Ta", 0.2777, 0.7489, 0.7051], ["O", 0.2285, 0.1823, 0.9702], ["O", 0.3982, 0.6171, 0.5813], ["O", 0.7678, 0.4635, 0.9454], ["O", 0.6747, 0.3533, 0.7915], ["Nb", 0.9381, 0.6268, 0.6633], ["O", 0.138, 0.258, 0.7967], ["O", 0.9228, 0.3348, 0.8435], ["O", 0.4672, 0.6898, 0.5023], ["O", 0.8482, 0.432, 0.4675], ["O", 0.1967, 0.8629, 0.6704], ["O", 0.3943, 0.9805, 0.6215], ["O", 0.1495, 0.6822, 0.7266], ["O", 0.6318, 0.6832, 0.6092], ["Ta", 0.5365, 0.0067, 0.8267], ["Nb", 0.4889, 0.9541, 0.6656], ["O", 0.7012, 0.0121, 0.8315], ["O", 0.3813, 0.6516, 0.7355], ["O", 0.561, 0.9656, 0.4945], ["O", 0.3529, 0.2028, 0.5882], ["O", 0.5314, 0.8668, 0.8578], ["O", 0.3875, 0.6637, 0.9411], ["O", 0.4144, 0.4408, 0.7833], ["O", 0.7717, 0.1325, 0.4985], ["O", 0.9093, 0.027, 0.8927], ["O", 0.9662, 0.4906, 0.896], ["Nb", 0.3738, 0.2161, 0.7074], ["O", 0.6832, 0.9888, 0.5649], ["Nb", 0.1307, 0.5754, 0.5181], ["O", 0.0368, 0.9844, 0.6622], ["Ta", 0.2861, 0.5225, 0.8716], ["O", 0.8159, 0.563, 0.6343], ["Nb", 0.6107, 0.5395, 0.8472], ["O", 0.8986, 0.4898, 0.7685], ["O", 0.3504, 0.3875, 0.9852], ["Ta", 0.234, 0.1517, 0.8433], ["O", 0.4343, 0.6137, 0.8588], ["O", 0.6572, 0.5902, 0.4585], ["O", 0.3839, 0.7752, 0.803], ["O", 0.2065, 0.059, 0.7917], ["Nb", 0.8351, 0.378, 0.8012], ["O", 0.5675, 0.1817, 0.4697], ["O", 0.7748, 0.788, 0.5623], ["O", 0.282, 0.3145, 0.7358], ["O", 0.1597, 0.3619, 0.9276], ["O", 0.6131, 0.5572, 0.5418], ["Nb", 0.462, 0.7598, 0.8916], ["O", 0.0958, 0.8228, 0.9333]]}, "structure_after_r2scan": {"lattice_angstrom": [[11.81, 0.0, 0.0], [0.0, 11.81, 0.0], [0.0, 0.0, 33.433]], "sites_fractional": [["In", 0.9943, 0.0098, 0.4481], ["In", 0.2207, 0.2096, 0.4453], ["In", 0.9929, 0.4881, 0.4411], ["In", 0.2335, 0.7507, 0.442], ["In", 0.4992, 0.0084, 0.4374], ["In", 0.7414, 0.2591, 0.4545], ["In", 0.5167, 0.5142, 0.4269], ["In", 0.7489, 0.7278, 0.4403], ["P", 0.1267, 0.3646, 0.4012], ["P", 0.3674, 0.1253, 0.3959], ["P", 0.1135, 0.8806, 0.3998], ["P", 0.367, 0.6332, 0.3964], ["P", 0.6318, 0.3629, 0.395], ["P", 0.8652, 0.1328, 0.4041], ["P", 0.6342, 0.874, 0.4], ["P", 0.8814, 0.621, 0.3948], ["In", 0.9958, 0.2464, 0.3555], ["In", 0.2455, 0.995, 0.3537], ["In", 0.002, 0.7522, 0.353], ["In", 0.2465, 0.4955, 0.3544], ["In", 0.497, 0.2477, 0.3525], ["In", 0.755, 0.0039, 0.3549], ["In", 0.5021, 0.7544, 0.3536], ["In", 0.7503, 0.4976, 0.3525], ["P", 0.125, 0.125, 0.3091], ["P", 0.375, 0.375, 0.3091], ["P", 0.125, 0.625, 0.3091], ["P", 0.375, 0.875, 0.3091], ["P", 0.625, 0.125, 0.3091], ["P", 0.875, 0.375, 0.3091], ["P", 0.625, 0.625, 0.3091], ["P", 0.875, 0.875, 0.3091], ["In", 0.0, 0.0, 0.2649], ["In", 0.25, 0.25, 0.2649], ["In", 0.0, 0.5, 0.2649], ["In", 0.25, 0.75, 0.2649], ["In", 0.5, 0.0, 0.2649], ["In", 0.75, 0.25, 0.2649], ["In", 0.5, 0.5, 0.2649], ["In", 0.75, 0.75, 0.2649], ["P", 0.125, 0.375, 0.2208], ["P", 0.375, 0.125, 0.2208], ["P", 0.125, 0.875, 0.2208], ["P", 0.375, 0.625, 0.2208], ["P", 0.625, 0.375, 0.2208], ["P", 0.875, 0.125, 0.2208], ["P", 0.625, 0.875, 0.2208], ["P", 0.875, 0.625, 0.2208], ["In", 0.0, 0.25, 0.1766], ["In", 0.25, 0.0, 0.1766], ["In", 0.0, 0.75, 0.1766], ["In", 0.25, 0.5, 0.1766], ["In", 0.5, 0.25, 0.1766], ["In", 0.75, 0.0, 0.1766], ["In", 0.5, 0.75, 0.1766], ["In", 0.75, 0.5, 0.1766], ["P", 0.125, 0.125, 0.1325], ["P", 0.375, 0.375, 0.1325], ["P", 0.125, 0.625, 0.1325], ["P", 0.375, 0.875, 0.1325], ["P", 0.625, 0.125, 0.1325], ["P", 0.875, 0.375, 0.1325], ["P", 0.625, 0.625, 0.1325], ["P", 0.875, 0.875, 0.1325], ["In", 0.9979, 0.0036, 0.0882], ["In", 0.2451, 0.2515, 0.0867], ["In", 0.0005, 0.495, 0.0873], ["In", 0.2468, 0.7567, 0.0875], ["In", 0.4993, 0.0005, 0.0892], ["In", 0.7539, 0.2504, 0.086], ["In", 0.4995, 0.5028, 0.0893], ["In", 0.7507, 0.7484, 0.0871], ["P", 0.1096, 0.3629, 0.0402], ["P", 0.3708, 0.1186, 0.0453], ["P", 0.1222, 0.8844, 0.0434], ["P", 0.3801, 0.6329, 0.0459], ["P", 0.6291, 0.3863, 0.0421], ["P", 0.8904, 0.1347, 0.0386], ["P", 0.617, 0.8726, 0.0451], ["P", 0.8869, 0.6278, 0.0423], ["In", 0.0418, 0.2065, 0.9827], ["In", 0.2356, 0.0127, 0.9943], ["In", 0.0116, 0.7554, 0.9955], ["In", 0.2419, 0.5061, 0.0092], ["In", 0.4755, 0.2744, 0.0091], ["In", 0.7766, 0.9782, 0.0095], ["In", 0.4949, 0.7483, 0.9938], ["In", 0.7356, 0.535, 0.0003], ["O", 0.323, 0.8007, 0.8909], ["O", 0.8167, 0.6724, 0.4966], ["O", 0.5435, 0.1946, 0.548], ["O", 0.1639, 0.6494, 0.9805], ["O", 0.1471, 0.5603, 0.5801], ["O", 0.5315, 0.1607, 0.8275], ["O", 0.4781, 0.2355, 0.748], ["O", 0.1969, 0.6144, 0.9002], ["O", 0.8762, 0.2445, 0.7714], ["O", 0.9151, 0.8915, 0.4881], ["O", 0.6656, 0.6861, 0.9781], ["Ta", 0.7363, 0.5086, 0.5022], ["Ta", 0.2355, 0.3792, 0.7887], ["O", 0.5239, 0.3939, 0.8505], ["O", 0.7989, 0.5027, 0.5561], ["Ta", 0.1265, 0.9755, 0.7093], ["O", 0.3607, 0.0104, 0.8395], ["Ta", 0.013, 0.5671, 0.7447], ["O", 0.7511, 0.8396, 0.8848], ["O", 0.2628, 0.6367, 0.6591], ["O", 0.7017, 0.9564, 0.9539], ["O", 0.2569, 0.5513, 0.8092], ["O", 0.0168, 0.5095, 0.6868], ["O", 0.415, 0.8157, 0.6867], ["O", 0.0182, 0.6911, 0.5348], ["Ta", 0.0338, 0.3314, 0.8932], ["O", 0.1749, 0.4019, 0.8468], ["Nb", 0.2964, 0.0467, 0.5833], ["O", 0.8463, 0.6812, 0.9244], ["O", 0.4012, 0.2819, 0.6601], ["O", 0.4711, 0.0673, 0.6976], ["O", 0.892, 0.6661, 0.7136], ["Ta", 0.2453, 0.7401, 0.9403], ["Nb", 0.5029, 0.2921, 0.7997], ["O", 0.3076, 0.1889, 0.8894], ["O", 0.7564, 0.4997, 0.8482], ["O", 0.4778, 0.9518, 0.7785], ["O", 0.5714, 0.1678, 0.6239], ["O", 0.6099, 0.6271, 0.8904], ["O", 0.8461, 0.8425, 0.8034], ["O", 0.8623, 0.8412, 0.9776], ["Nb", 0.0051, 0.8235, 0.7996], ["O", 0.9509, 0.036, 0.8111], ["O", 0.035, 0.104, 0.7296], ["O", 0.2534, 0.7724, 0.508], ["O", 0.2455, 0.0876, 0.699], ["O", 0.2577, 0.8826, 0.7395], ["O", 0.066, 0.0339, 0.9565], ["O", 0.952, 0.2671, 0.9338], ["O", 0.4974, 0.8269, 0.5602], ["Ta", 0.6824, 0.5333, 0.5952], ["O", 0.1155, 0.1043, 0.4734], ["Ta", 0.6304, 0.8329, 0.5879], ["Nb", 0.4875, 0.2757, 0.6076], ["O", 0.987, 0.8553, 0.8586], ["O", 0.3575, 0.4174, 0.9032], ["O", 0.0438, 0.449, 0.5046], ["Nb", 0.2493, 0.6513, 0.6039], ["O", 0.1169, 0.6228, 0.4617], ["O", 0.3825, 0.8753, 0.4553], ["Nb", 0.4326, 0.5438, 0.5292], ["O", 0.3053, 0.8608, 0.972], ["O", 0.0041, 0.7317, 0.6368], ["Ta", 0.0478, 0.957, 0.9065], ["Ta", 0.0697, 0.8809, 0.6191], ["O", 0.1128, 0.4522, 0.7606], ["O", 0.3411, 0.2466, 0.4896], ["O", 0.1679, 0.0042, 0.8767], ["Ta", 0.8281, 0.9386, 0.8505], ["Nb", 0.3953, 0.8361, 0.5094], ["O", 0.1488, 0.0188, 0.5983], ["O", 0.4539, 0.447, 0.4803], ["O", 0.0399, 0.8887, 0.7486], ["O", 0.9677, 0.8805, 0.5762], ["O", 0.447, 0.3822, 0.5529], ["Nb", 0.0041, 0.152, 0.7803], ["Ta", 0.9005, 0.7926, 0.5303], ["O", 0.0881, 0.1961, 0.8677], ["Ta", 0.3977, 0.6132, 0.7883], ["O", 0.277, 0.5318, 0.5163], ["O", 0.652, 0.3674, 0.4978], ["Nb", 0.7289, 0.8082, 0.9412], ["O", 0.5603, 0.5957, 0.7966], ["O", 0.6137, 0.8959, 0.6408], ["Ta", 0.6324, 0.0766, 0.523], ["Nb", 0.2911, 0.9111, 0.7973], ["O", 0.3305, 0.2517, 0.8146], ["Nb", 0.4814, 0.294, 0.5029], ["O", 0.3391, 0.9806, 0.5361], ["O", 0.5499, 0.815, 0.9352], ["O", 0.0036, 0.6681, 0.7903], ["O", 0.4577, 0.2199, 0.9507], ["Ta", 0.3191, 0.2825, 0.9369], ["O", 0.2018, 0.7994, 0.595], ["Nb", 0.8254, 0.5427, 0.9023], ["O", 0.5962, 0.409, 0.6124], ["O", 0.1683, 0.8317, 0.8152], ["Ta", 0.2655, 0.737, 0.7049], ["O", 0.2214, 0.1843, 0.9709], ["O", 0.3872, 0.6107, 0.5809], ["O", 0.7651, 0.4637, 0.9435], ["O", 0.6627, 0.3464, 0.7936], ["Nb", 0.9246, 0.6165, 0.6635], ["O", 0.1263, 0.2467, 0.7968], ["O", 0.9103, 0.3321, 0.8449], ["O", 0.4567, 0.6822, 0.5017], ["O", 0.8385, 0.4264, 0.468], ["O", 0.1832, 0.8511, 0.6716], ["O", 0.3834, 0.9727, 0.6223], ["O", 0.1377, 0.6698, 0.7277], ["O", 0.6227, 0.6757, 0.609], ["Ta", 0.5279, 0.9952, 0.8265], ["Nb", 0.4778, 0.9425, 0.6661], ["O", 0.6931, 0.0068, 0.8309], ["O", 0.3681, 0.636, 0.7344], ["O", 0.5527, 0.9594, 0.4957], ["O", 0.3433, 0.1937, 0.5886], ["O", 0.5265, 0.8543, 0.8566], ["O", 0.3934, 0.6656, 0.9447], ["O", 0.3996, 0.4283, 0.7831], ["O", 0.7631, 0.1286, 0.4999], ["O", 0.9023, 0.0217, 0.8933], ["O", 0.9693, 0.4886, 0.8962], ["Nb", 0.3625, 0.204, 0.7068], ["O", 0.6707, 0.985, 0.5665], ["Nb", 0.1212, 0.5724, 0.5167], ["O", 0.0234, 0.9724, 0.6639], ["Ta", 0.2753, 0.5129, 0.8709], ["O", 0.8014, 0.5515, 0.636], ["Nb", 0.5941, 0.5297, 0.8464], ["O", 0.8842, 0.4821, 0.7695], ["O", 0.3488, 0.3863, 0.9842], ["Ta", 0.2258, 0.1412, 0.8445], ["O", 0.4178, 0.6017, 0.8561], ["O", 0.6493, 0.5878, 0.4595], ["O", 0.3724, 0.7635, 0.8006], ["O", 0.1957, 0.0466, 0.7936], ["Nb", 0.8226, 0.3706, 0.8019], ["O", 0.559, 0.1746, 0.4711], ["O", 0.7654, 0.7837, 0.5623], ["O", 0.2705, 0.3015, 0.7358], ["O", 0.1576, 0.3607, 0.9258], ["O", 0.6025, 0.5504, 0.5419], ["Nb", 0.4703, 0.746, 0.8929], ["O", 0.0934, 0.8177, 0.9335]]}, "definitions": "The barrier for holes is the channel's valence edge less the insulator's, and that for electrons is the insulator's conduction edge less the channel's. By our own rule, the glass's valence edge passes over one filled level for every 20 anions, which in oxides usually puts it 0.2 to 0.7 eV under the highest, and with nitrogen can put it further. Its conduction edge passes over up to as many empty levels that are spread over fewer than ten atoms.", "run_times": ["r²SCAN and HSE06 on the channel's crystal in our DFT code (8 atoms): 28 s on 16 vCPUs (AMD EPYC).", "melt, quench and vibrations of the glass with PET-MAD, 6 runs (98 atoms): 1,525 to 1,622 s each on 4 vCPUs (AMD EPYC).", "r²SCAN relaxation of the glass in our DFT code, 6 runs (98 atoms): 204 to 607 s each on 16 vCPUs (AMD EPYC, Intel Xeon).", "levels of the glass in our DFT code, once with HSE06 and twice with dielectric-dependent PBE0, 6 runs (98 atoms): 235 to 574 s each on 16 vCPUs (AMD EPYC, Intel Xeon).", "melt and quench of the insulator on the channel with PET-MAD, 10 runs (233 atoms): 702 to 1,533 s each on 16 vCPUs (AMD EPYC, Intel Xeon).", "r²SCAN relaxation of the stack in our DFT code, 10 runs (233 atoms): 238 to 518 s each on 16 vCPUs (AMD EPYC, Intel Xeon)."]}